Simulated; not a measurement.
{"formula": "InNbO4", "space_group": "P2/c", "property": "doping limits", "method": {"name": "r²SCAN supercells of the charged native defects, at one k-point, corrected for their size, and set against HSE06's band edges, with the energies of some that come near setting a limit from a larger supercell of 240 atoms", "program": "VASP 6.6.1, with our DFT code for the band edges and the permittivity, and pydefect 0.10.1 for the correction", "known_error": "Where two crystals' limits differed by 0.75 eV or more, the one with the lower value had reached the higher measured carrier density in 26 of 26 p-type pairs, mostly against three oxides, and 36 of 47 n-type ones, and in wide gaps the limits can be too hopeful by 0.7 eV or more."}, "notes": ["The limits are from vacancies of In, Nb and O; interstitial In, Nb and O; the antisites O on Nb, O on In, Nb on O, Nb on In, In on O and In on Nb. Net charges are in brackets, with any spin. With its electrons paired, each is taken at its usual charges, or, if it has none, at growing charges of both signs, up to one that is too great for it, and beyond 4 only as far as its ions' full charges lead. Unpaired electrons are tried where one of those states has a level for them. A listed state needn't be the defect's stable one anywhere in the gap, and at a high charge may include carriers that the host traps beside it. The supercell has 96 atoms, and its images lie 11.3 Å apart. There, at one mean-value k-point, away from Γ, VASP relaxed 127 defect structures with PBEsol, and then, with r²SCAN, each defect's best at each charge that it held. A relaxation stops, often at its first step in the second functional, once it is predicted to gain under 4 meV more in the first or 8 meV in the second, and that gain is counted. One that runs out of steps may have up to 50 meV left. The size correction (after Kumagai and Oba) uses a static permittivity of 16 to 26 by axis.", "A limit is the Fermi level at which the first of these native defects costs nothing, and says nothing of whether a dopant dissolves or is shallow.", "Aligned by the mean electrostatic potential, HSE06's valence-band top lies 0.73 eV below r²SCAN's, and its conduction-band bottom 0.35 eV above r²SCAN's, whose gap is 3.73 eV with the supercell's settings. HSE06 can make a gap this wide too narrow, and both limits too hopeful. In our tests the limits were up to 0.7 eV too hopeful in main-group oxides and nitrides, and the gaps fell shortest in salts, while those of titanates and a tantalate were about right. The chemical potentials are bounded by the crystal's competing phases, calculated in our DFT code with r²SCAN at 0 K, and by O₂ at 1000 K and 1 bar, with free energies from CODATA and the NIST-JANAF tables. Any lower form of its own formula is ignored.", "The remaining notes are on the crystal's structure and ground state.", "In a wide-gap oxide of Ti, V, Nb, Ta, Mo or W, the gap in r²SCAN is typically 0 to 15% below the measured edge of absorption, by our tests."], "values": {"host_band_gap_eV": 4.8, "n_type_limit_below_conduction_band_eV": null, "growth_for_these_limits": "the best for each doping"}, "structure": {"cell": {"a": 4.858, "b": 5.798, "c": 5.153, "beta": 91.02}, "sites": [["In", "2e", 0, 0.1811, 0.25], ["Nb", "2f", 0.5, 0.6782, 0.25], ["O", "4g", 0.2403, 0.1188, 0.5985], ["O", "4g", 0.2851, 0.3974, 0.0615]], "relaxed_in": "r²SCAN", "starting_structure": "a measured one from the Crystallography Open Database"}, "ground_state": {"method": "r²SCAN", "program": "our DFT code", "energy_above_hull_meV_per_atom": 0, "magnetic_order": "none"}, "notes_on_the_results": {"notes": ["With r²SCAN, VASP also relaxed the defects that come within 0.2 eV of setting the p-type limit in a larger supercell, of 240 atoms whose images lie 15.5 Å apart, and corrected them likewise. That changed their energies by −0.01 eV for Nb on In (2+). The results include those changes, while the structures and the other defects' energies are the first cell's. The first cell alone gave a p-type limit of 1.91 eV. In our tests, doubling the cell once more moved such defects' pinning levels by 0.03 eV on average, either way, and by 0.16 at most.", "p-type limit: 1.92 eV, counted from the valence-band top into the gap. With the Fermi level there, Nb on In (2+) costs nothing. This is in the growth that favours p-type doping most, with chemical potentials, counted from the elements at 0 K, of −2.98 eV for In, −7.68 eV for Nb and −1.10 eV for O, in equilibrium with O₂ gas at 1000 K and 1 bar and solid In₂O₃ from the Materials Project.", "In that growth, with the Fermi level at the valence-band top, the formation energies, in the order in which the donors would pin it, are −3.83 eV for Nb on In (2+), −6.24 eV for interstitial Nb (5+), −2.34 eV for the O vacancy (2+), −3.42 eV for interstitial In (3+), −4.70 eV for In on O (5+), −3.55 eV for interstitial Nb (4+, spin 1/2), −6.01 eV for Nb on O (7+), −2.66 eV for In on O (4+, spin 1/2), −3.68 eV for Nb on O (6+, spin 1/2), −1.92 eV for Nb on O (5+), −0.76 eV for In on O (3+), −0.09 eV for Nb on In (+, spin 1/2), 0.22 eV for Nb on O (4+, spin 1/2), 0.42 eV for interstitial In (2+, spin 1/2), 2.98 eV for Nb on O (3+), 1.01 eV for the O vacancy (+, spin 1/2), 3.52 eV for In on O (2+, spin 1/2), 5.50 eV for O on Nb (3+, spin 1), 6.27 eV for Nb on O (2+, spin 1/2), 6.32 eV for O on Nb (2+, spin 3/2), 4.32 eV for interstitial In (+), 5.64 eV for O on In (+), 6.78 eV for In on O (+), 7.40 eV for O on Nb (+) and 9.92 eV for Nb on O (+). Nb on In (2+) has 6 O at 1.92 to 2.19 Å, where In had 6 O at 2.12 to 2.24 Å.", "n-type limit: not settled, since the atoms didn't settle around one form of O on In (5−), which might pin first. The structures that did settle put it at 0.27 eV or more, counted from the conduction-band bottom into the gap. With the Fermi level at that value, In on Nb (2−) costs nothing. This is with chemical potentials, counted from the elements at 0 K, of 0.00 eV for In, −1.88 eV for Nb and −3.29 eV for O, in equilibrium with elemental In and solid Nb₁₂O₂₉ from the Materials Project.", "In that growth, with the Fermi level at the conduction-band bottom, the formation energies, in the order in which the acceptors would pin it, are −0.53 eV for In on Nb (2−), −0.70 eV for the In vacancy (3−), 1.70 eV for the Nb vacancy (5−), 1.10 eV for interstitial O (3−, spin 1/2), 0.85 eV for interstitial O (2−), 4.04 eV for the Nb vacancy (4−, spin 1/2), 6.02 eV for O on In (5−), 3.70 eV for O on In (3−), 7.25 eV for O on Nb (5−), 3.71 eV for the In vacancy (2−, spin 1/2), 5.74 eV for In on O (3−), 7.67 eV for O on Nb (4−, spin 1/2), 2.96 eV for In on Nb (−, spin 1/2), 8.91 eV for O on Nb (3−), 6.01 eV for In on O (2−, spin 1/2), 6.27 eV for O on In (2−, spin 1/2), 3.26 eV for interstitial O (−, spin 1/2), 5.36 eV for In on O (−), 10.78 eV for O on Nb (2−, spin 1/2), 5.54 eV for Nb on O (−), 9.35 eV for O on In (−) and 13.79 eV for O on Nb (−, spin 1). Where a defect costs more at a greater charge, by these energies it never takes that charge with the Fermi level in the gap. In on Nb (2−) has 6 O at 2.06 to 2.25 Å, where Nb had 6 O at 1.88 to 2.16 Å.", "O on In (3+) and O on In (2+) are left out, since each doesn't hold that charge here, and takes electrons from the valence band or from distant atoms. O on Nb (7−), O on Nb (6−), O on In (4−), Nb on O (3−), Nb on O (2−), In on Nb (4−) and In on Nb (3−) are left out, since each doesn't hold that charge here, and gives electrons to the conduction band or to distant atoms. Whether a defect holds a charge was tested only in PBEsol or r²SCAN, so a state that is left out might be held with the Fermi level between r²SCAN's band edge and HSE06's. One of the runs for O on Nb (3+, spin 1) gave no usable energy, so a cheaper form may have been missed. A hole or an electron in a wide orbital that is made of a band's own states is taken to move with that band's edge from r²SCAN to HSE06. The formation energies above include that change, which is 0.35 eV for In on O (2+, spin 1/2), 0.73 eV for the In vacancy (2−, spin 1/2), 0.35 eV for interstitial O (3−, spin 1/2), 0.69 eV for In on O (3−) and 0.69 eV for In on O (2−, spin 1/2)."]}, "run_times": {"this_property": ["Our DFT code, r²SCAN single point (12 atoms, 72 k-points): 4 s on 4 vCPUs (AMD EPYC 9R45).", "Our DFT code, HSE06 single point with band energies (12 atoms, 36 k-points, bands at 12 k-points): 70 s on 16 vCPUs (AMD EPYC).", "Our DFT code, r²SCAN single point with band energies (12 atoms, 128 k-points, bands at 4 k-points): 10 s on 4 vCPUs (AMD EPYC).", "Our DFT code, r²SCAN DFPT Γ-point phonons, permittivity and Born charges with their ground state (12 atoms, 72 k-points, further k-points of its own for the field's response): 79 s on 4 vCPUs (Intel Xeon Platinum 8375C).", "pydefect, finite-size charge corrections, 179 runs: 2 to 4 s each on 4 vCPUs, summing to 7.4 min.", "Its runs, timed or not, include those on the perfect crystal, and any on an element, but not those behind its hull of competing phases."]}}